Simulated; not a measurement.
{"formula": "MgPd2In3", "space_group": "Cmcm", "property": "plasma frequency and Fermi velocity", "method": {"name": "r²SCAN", "program": "The DFT code and BoltzTraP2 26.3.1", "known_error": "In our tests on 28 metals, its plasma frequencies missed the measured ones by 13% in the median and were mostly too high, most of all in the magnets Fe and FeSn, at 1.7 and 2.6 times the measured."}, "notes": ["BoltzTraP2 interpolated the bands from 960 irreducible k-points. The sums over the Fermi surface are at 300 K, without spin–orbit coupling. The plasma frequency is Drude's, unscreened. All electrons are taken to have one mean free path λ, which isn't calculated. Correlations that make electrons heavier are left out."], "structure": {"cell": {"a": 12.55, "b": 8.662, "c": 4.582}, "sites": [["Mg", "4c", 0, 0.143, 0.25], ["Pd", "8g", 0.1199, 0.8783, 0.25], ["In", "4c", 0, 0.606, 0.25], ["In", "8g", 0.2498, 0.6294, 0.25]], "relaxed_in": "r²SCAN", "starting_structure": "a calculated one from the Alexandria database"}, "values": {"plasma_frequency_eV": 4.37, "rms_fermi_velocity_1e5_m_per_s": 8.51, "resistivity_times_mean_free_path_1e-16_ohm_m2": 22.9, "lowest_plasma_frequency_eV": 2.57, "highest_plasma_frequency_eV": 6.18, "resistivity_times_mean_free_path_along_best_axis_1e-16_ohm_m2": 11.9, "resistivity_times_mean_free_path_along_worst_axis_1e-16_ohm_m2": 61.7}, "ground_state": {"method": "r²SCAN", "program": "dft", "energy_above_hull_meV_per_atom": 18, "magnetic_order": "none"}, "notes_on_the_results": {"notes": ["The plasma frequency is 6.18 eV along c, 3.53 along a and 2.57 along b, with a root mean square of 4.37. On their own k-mesh, these sums have 0.21 states per eV and atom at the Fermi level.", "The resistivity times λ is 11.9 × 10⁻¹⁶ Ω m² along c, 32.3 along a and 61.7 along b, with a harmonic mean of 22.9."]}, "run_times": {"this_property": ["r²SCAN single point with band energies, 7 runs (12 atoms, 225 k-points): from 13 s (bands at 65 k-points) to 23 s (bands at 960 k-points) on 16 vCPUs (AMD EPYC), summing to 2.1 min.", "BoltzTraP2, band interpolation and Boltzmann transport, 4 runs (12 atoms, 6 bands): from 5 s (65 irreducible k-points) to 9 s (960 irreducible k-points) on 4 vCPUs (Intel Xeon), summing to 25 s.", "Together these used 36 vCPU-minutes."]}}